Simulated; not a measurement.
{"formula": "ZrTe2", "space_group": "P-3m1", "property": "electric field gradients and quadrupole couplings", "method": {"name": "r²SCAN+rVV10", "program": "dft", "known_error": "In our tests on 74 crystals, 83 quadrupole couplings of various elements lay typically 10% from the measured ones, and within 25% four times in five, though small ones can be far off."}, "notes": ["The gradients are for atoms at rest. Vzz is the tensor's principal value of largest size. A coupling is the size of eQVzz/h, for the isotope's tabulated quadrupole moment Q (Stone, IAEA, INDC(NDS)-0833, 2021).", "Spin–orbit coupling is left out, which can move the gradients at and beside Te. In our tests it moved some heavy elements' by next to nothing, and Bi's in Bi₂Se₃ by over half."], "caution": "Some of these results are doubtful; see the notes after them.", "values": {"sites": {"Zr": {"Vzz_1e21_V_per_m2": -4.24, "asymmetry": 0.0, "Vzz_axis": "along c", "isotope": "91Zr", "quadrupole_coupling_size_MHz": 18.0, "highest_NQR_line_MHz": 5.41}, "Te": {"Vzz_1e21_V_per_m2": -2.02, "asymmetry": 0.0}}}, "structure": {"cell": {"a": 3.991, "c": 6.723}, "sites": [["Zr", "1a", 0, 0, 0], ["Te", "2d", "1/3", "2/3", 0.2631]], "relaxed_in": "r²SCAN+rVV10", "starting_structure": "a calculated one from the Materials Project"}, "ground_state": {"method": "r²SCAN+rVV10", "program": "dft", "energy_above_hull_meV_per_atom": 0, "magnetic_order": "none"}, "notes_on_the_results": {"notes": ["At Te, a coarser mesh of k-points may change the gradient by up to a quarter, or by 0.04 × 10²¹ V/m² where it is small.", "The remaining notes are on the crystal's structure and ground state.", "Spin–orbit coupling takes the ground state's density of states at the Fermi level from 0.20 to 0.26 per eV per atom."]}, "run_times": {"this_property": ["r²SCAN+rVV10 single point with electric field gradients, 2 runs (3 atoms): 7 s (4,356 k-points) and 13 s (12,150 k-points) on 16 vCPUs (AMD EPYC)."]}}